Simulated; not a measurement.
{"formula": "Ni5Rh2Pd2", "space_group": "P-1", "property": "magnetocrystalline anisotropy and orbital moments", "method": {"name": "r²SCAN with spin–orbit coupling, in the projected form, by second variation, summed by tetrahedra, without the spins' canting", "program": "dft", "known_error": "On 20 ferromagnetic metals in our tests, given their measured structures and orders, it had the measured easy direction for 16 and the anisotropy constant within a factor of two for 10, but another order can reverse its sign. r²SCAN has no unique form for spins that can tilt. On 60 random magnets with small cells, in the DFT code but with smearing, older PAW data and coarser k-meshes, the spin–orbit part in its multicollinear form, which we trust less, differed from the projected form's by a median of 21%, and had the other sign for 6."}, "notes": ["The anisotropy field is 2K/M, the magnetic hardness is √(K/μ₀M²), and the bound on the energy product is for a coercivity as large as that field.", "The anisotropy is for 0 K, and includes the dipolar energy. We haven't tested the orbital moments against measurements.", "An element's sites are numbered as they come in the structure.", "The remaining notes are on the crystal's structure and ground state.", "r²SCAN can give a metal moments that are too large, or that the real one lacks, and can choose the wrong order."], "caution": "The crystal's structure or ground state is in some doubt; see the notes after the results.", "values": {"anisotropy_constant_MJ_per_m3": 0.69, "anisotropy_energy_meV_per_magnetic_atom": 0.069, "easy_axis": "[−0.38 −0.44 1]", "hard_axis": "[−0.64 1 0]", "direction_is_clear_of_the_k_point_error": true, "anisotropy_field_T": 2.5, "magnetic_hardness_parameter": 1.33, "bound_on_the_energy_product_kJ_per_m3": 97, "spin_magnetisation_T": 0.7, "orbital_moments_μB": {"spins along [−0.38 −0.44 1]": {"Ni1": 0.063, "Ni2": 0.064, "Ni3": 0.068, "Rh": 0.065, "Pd": 0.034}, "spins along [1 0.46 0.24]": {"Ni1": 0.069, "Ni2": 0.069, "Ni3": 0.065, "Rh": 0.06, "Pd": 0.032}}}, "structure": {"cell": {"a": 4.484, "b": 4.502, "c": 5.854, "alpha": 75.14, "beta": 82.39, "gamma": 80.2}, "sites": [["Ni", "1a", 0, 0, 0], ["Ni", "2i", 0.1112, 0.557, 0.7867], ["Ni", "2i", 0.3364, 0.6624, 0.3304], ["Rh", "2i", 0.4374, 0.2272, 0.1043], ["Pd", "2i", 0.2146, 0.1256, 0.5613]], "relaxed_in": "r²SCAN", "starting_structure": "a calculated one from the Alexandria database"}, "ground_state": {"method": "r²SCAN", "program": "dft", "energy_above_hull_meV_per_atom": 43, "magnetic_order": "ferromagnetic"}, "notes_on_the_results": {"notes": ["Spin–orbit coupling is added to the collinear state by second variation. In r²SCAN the spin moments within atomic spheres are Ni1 0.95, Ni2 0.99, Ni3 0.94, Rh 0.88, Pd 0.33 μB. The magnetic atoms are taken to be those of Ni1, Ni2, Ni3 and Rh.", "The easiest direction is [−0.38 −0.44 1]. Spins along [1 0.46 0.24] cost 0.069 meV per magnetic atom more, and along [−0.64 1 0], the hardest, 0.099. The barrier between the first two is K = 0.69 MJ/m³, to within about 0.06 from the k-points and how they are summed.", "In meV per magnetic atom, the energy along [1 0.46 0.24] less that along [−0.38 −0.44 1] is made of +0.066 from spin–orbit coupling in second variation with smearing, +0.003 from removing the smearing and −0.001 from the dipolar fields between the atoms (without a sample's shape). Half the change in each element's spin–orbit energy is Ni −0.017, Rh +0.085, Pd −0.005. That splits what two elements cause together equally between them, and would add up to the first part if second order were exact.", "Orbital moments are means over a site's atoms, projected on orthogonalised (Löwdin) atomic orbitals, in second variation, and positive where parallel to the atom's spin.", "The dipolar part is summed over the spin density of the run without spin–orbit coupling. It leaves out each atom's field on itself, taking an atom to be all the points that lie nearest to it.", "In its projected form, r²SCAN sees the spin density only along the direction that is being tested, so a tilt of the spins away from that direction has no exchange field. Symmetry lets the spins cant when they lie along some of these directions. The projected form leaves out the energy of that canting, which can exceed the whole anisotropy, and reverse its sign.", "The finest k-mesh has 9,720 points. The directions' energies are summed on it by tetrahedra, which have no smearing but converge more slowly with the k-mesh. The density, the spin and orbital moments and the elements' shares have a Gaussian smearing of 0.1 eV. The PAW data and the cutoff, of 528 eV, are the defaults of the DFT code.", "The remaining notes are on the crystal's structure and ground state.", "The ground state leaves out spin–orbit coupling, which is strong on Rh, and can change or remove the moments, and with them the order and any gap."]}, "run_times": {"this_property": ["r²SCAN single point (9 atoms, 360 k-points, spin-polarised): 41 s on 8 vCPUs (Intel Xeon).", "NumPy and SciPy, dipolar sum over the spin density: 3 s on 8 vCPUs (Intel Xeon).", "r²SCAN single point with force-theorem magnetic anisotropy, continued from the converged state, 2 runs (9 atoms, 360 k-points, spin-polarised): 7.2 min (2,880-point k-mesh for the non-self-consistent bands) and 22 min (9,720-point k-mesh for the non-self-consistent bands) on 8 vCPUs (Intel Xeon).", "Together these used 4.0 vCPU-hours."]}}